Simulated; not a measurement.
{"formula": "YPd3P2", "space_group": "C2/m", "property": "electric field gradients and quadrupole couplings", "method": {"name": "r²SCAN", "program": "dft", "known_error": "In our tests on 74 crystals, 83 quadrupole couplings of various elements lay typically 10% from the measured ones, and within 25% four times in five, though small ones can be far off."}, "notes": ["The gradients are for atoms at rest. Vzz is the tensor's principal value of largest size. A site's number counts its element's sites in the structure's order."], "caution": "Some of these results are doubtful; see the notes after them.", "values": {"sites": {"Y1": {"Vzz_1e21_V_per_m2": 5.91, "asymmetry": 0.29}, "Y2": {"Vzz_1e21_V_per_m2": 3.78, "asymmetry": 0.74}, "Pd1": {"Vzz_1e21_V_per_m2": null}, "Pd2": {"Vzz_1e21_V_per_m2": null}, "Pd3": {"Vzz_1e21_V_per_m2": null}, "Pd4": {"Vzz_1e21_V_per_m2": null}, "Pd5": {"Vzz_1e21_V_per_m2": null}, "P1": {"Vzz_1e21_V_per_m2": -1.14, "asymmetry": 0.26, "Vzz_axis": "at 90° to its shortest bond (to Pd)"}, "P2": {"Vzz_1e21_V_per_m2": -2.66, "asymmetry": 0.22, "Vzz_axis": "towards a neighbouring Pd"}, "P3": {"Vzz_1e21_V_per_m2": 4.61, "asymmetry": 0.12, "Vzz_axis": "towards a neighbouring Pd"}}}, "structure": {"cell": {"a": 16.122, "b": 3.874, "c": 9.907, "beta": 107.16}, "sites": [["Y", "2a", 0, 0, 0], ["Y", "4i", 0.1465, 0, 0.7006], ["Pd", "2d", 0, 0.5, 0.5], ["Pd", "4i", 0.045, 0, 0.3289], ["Pd", "4i", 0.2326, 0, 0.3902], ["Pd", "4i", 0.3198, 0, 0.0357], ["Pd", "4i", 0.3672, 0, 0.7909], ["P", "4i", 0.2035, 0, 0.1377], ["P", "4i", 0.3672, 0, 0.5483], ["P", "4i", 0.4624, 0, 0.199]], "relaxed_in": "r²SCAN", "starting_structure": "a calculated one from the Alexandria database"}, "ground_state": {"method": "r²SCAN", "program": "dft", "energy_above_hull_meV_per_atom": 25, "magnetic_order": "none"}, "notes_on_the_results": {"notes": ["In 10²¹ V/m², Vzz comes out as +6.0 (asymmetry 0.09) at Pd1, +3.09 (asymmetry 0.44) at Pd2, +1.95 (asymmetry 0.88) at Pd3, −2.16 (asymmetry 0.38) at Pd4 and −1.92 (asymmetry 0.88) at Pd5. That isn't given as a value, since it's what is left of large parts that cancel, on which our codes have disagreed.", "By Löwdin's projections, P1's p orbital along the axis of Vzz holds 1.29 electrons, and the two across it 1.25 each on average; P2's p orbital along the axis of Vzz holds 1.28 electrons, and the two across it 1.22 each on average; P3's p orbital along the axis of Vzz holds 1.19 electrons, and the two across it 1.34 each on average. These counts move charge from anions to cations, so they compare only between sites with like neighbours, and to about 0.03 electron. In our tests an imbalance of under 0.2 electron followed the gradient poorly.", "At Y1 and Y2, a coarser mesh of k-points may change the gradient by up to a quarter, or by 0.04 × 10²¹ V/m² where it is small.", "Where the asymmetry is near 1, Vzz's sign and axis say little."]}, "run_times": {"this_property": ["r²SCAN single point with electric field gradients, 2 runs (18 atoms): 25 s (375 k-points) and 42 s (768 k-points) on 16 vCPUs (AMD EPYC).", "r²SCAN single point (18 atoms, 375 k-points): 31 s on 16 vCPUs (AMD EPYC).", "Together these used 26 vCPU-minutes."]}}